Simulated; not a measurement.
{"property": "energy of a planar fault in a random alloy", "host": "Ru", "host_structure": "hcp", "alloy": "Ru(1−x)Ta(x) at x = 0.083", "fault": "I2 stacking fault on (0 0 0 1)", "series": ["The I2 stacking fault on (0 0 0 1) in hcp Ru(1−x)Ta(x)", "The I2 stacking fault on (0 0 0 1) in hcp Ru with a guest on a twelfth of the sites of Ru"], "definition": "The energy is the excess over the same cell before it slips, for each unit of area. It's the mean over six planes, each slipped in turn, with no atoms changing places, and so with no segregation. The alloy is taken as random, in the host's structure, and needn't be stable so.", "method": "r²SCAN, with plane waves and PAW, in a leaning periodic cell of 72 atoms with no vacuum, and one fault in its 13 Å. The cell is a special quasirandom one of our own making, with as many guests in each plane, annealed so that their pairs, and the changes in those on slipping, are near a random alloy's. Its volume and c/a and atoms were relaxed. After each slip the atoms and the cell's height relaxed again. The plane waves faded out smoothly about a cutoff of 450 eV, with Gaussian smearing of 0.2 eV, and energies are taken to zero width. It was relaxed on 3×3×2 k-points, and its energy is on 6×6×4. The DFT code's search for lower electronic states ran on each final structure, on the coarser mesh, and included magnetic ones. PBEsol and RPBE repeated every slip as single points on r²SCAN's structures, at 360 and 360 eV. The structures were scaled by 0.996 for PBEsol and 1.011 for RPBE, which brings the pure host to that functional's own volume. There is no spin–orbit coupling, and no vibration or temperature. r²SCAN took 3 such cells, from different seeds, and the energy is their mean. The other methods took the first alone, and add r²SCAN's change from that to the mean. The details below are the first's.", "known_errors": "The changes from the pure host missed their check against six measured alloys, of Cu, Ag, Ni and Ge. All fell, as measured, but five fell too far, and the median error was 91% (19 mJ/m²). In Cu that can take the energy below zero, where the measured ones stay positive. The one semiconductor was GeSi, whose measured change is within its own error. Real alloys needn't be random. Denser k-meshes moved three metallic alloys' energies by about 2 mJ/m² or less, which is up to a third of a small one. Six pure metals in this short cell were within 3 mJ/m² of their own records, which is 16% for Ag. Dilute cells from different seeds can be alike, and then understate the error. ", "fault_energy_mJ_per_m2": {"r2SCAN": 519, "PBEsol": 514, "RPBE": 457}, "agreement": "The methods agree on the sign. They span 62, or 12% of their mean size.", "by_cell_r2SCAN_mJ_per_m2": [515, 520, 522], "by_slip_mJ_per_m2": {"r2SCAN": [536, 493, 529, 514, 513, 502], "PBEsol": [529, 490, 528, 511, 507, 497], "RPBE": [470, 434, 467, 452, 451, 442]}, "standard_deviation_of_single_slips_r2SCAN_mJ_per_m2": 16.1, "at_the_fault_r2SCAN": {"on_the_coarser_mesh_mJ_per_m2": 556, "expansion_along_the_normal_ang": 0.08, "bonds_across_a_plane": {"Ru–Ru": {"count": 30.2, "mean_ang": 2.734}, "Ru–Ta": {"count": 5.7, "mean_ang": 2.738}, "Ta–Ta": {"count": 0.2, "mean_ang": 2.885}}}, "before_the_slip_r2SCAN": {"a_ang": 2.725, "c_ang": 4.307, "a_over_the_host's": 1.0075, "bonds_in_the_cell": {"Ru–Ru": {"count": 361.0, "mean_ang": 2.691}, "Ru–Ta": {"count": 70.0, "mean_ang": 2.719}, "Ta–Ta": {"count": 1.0, "mean_ang": 2.856}}, "mean_bader_charges_e": {"Ru": -0.12, "Ta": 1.37}, "cell_ang": [[8.174, -4.719, 0.0], [0.0, 9.439, 0.0], [0.0, 0.0, 12.922]], "atoms_ang": ["Ru 1.315 0.800 1.082", "Ru 2.715 3.201 1.067", "Ru 4.136 0.769 1.080", "Ru 5.411 3.129 1.082", "Ru 6.808 0.778 1.080", "Ta -0.006 7.871 1.069", "Ru 1.383 5.496 1.077", "Ru 2.739 -1.584 1.091", "Ru 4.072 5.515 1.079", "Ru 5.457 -1.573 1.073", "Ru 6.815 -3.906 1.078", "Ru 0.023 3.131 1.085", "Ta 2.733 1.585 3.199", "Ru 4.090 3.970 3.220", "Ru 5.504 1.565 3.197", "Ru 6.814 3.925 3.224", "Ru 0.001 6.282 3.264", "Ru 1.376 -0.802 3.265", "Ru 2.724 6.283 3.208", "Ru 4.089 -0.825 3.249", "Ru 5.444 -3.166 3.225", "Ru 6.825 -0.775 3.218", "Ru -0.032 1.581 3.239", "Ru 1.336 3.953 3.245", "Ru 1.342 0.790 5.432", "Ru 2.691 3.169 5.413", "Ru 4.052 0.771 5.369", "Ta 5.423 3.139 5.383", "Ru 6.822 0.769 5.394", "Ru 0.018 7.856 5.377", "Ru 1.367 5.508 5.398", "Ru 2.701 -1.599 5.360", "Ru 4.072 5.539 5.379", "Ru 5.479 -1.591 5.351", "Ru 6.824 -3.908 5.385", "Ru 0.000 3.135 5.366", "Ru 2.700 1.598 7.537", "Ru 4.085 3.952 7.556", "Ru 5.490 1.589 7.569", "Ru 6.816 3.932 7.554", "Ru -0.006 6.293 7.534", "Ru 1.341 -0.779 7.542", "Ru 2.715 6.268 7.541", "Ta 4.071 -0.769 7.449", "Ru 5.441 -3.175 7.519", "Ru 6.825 -0.772 7.529", "Ru -0.023 1.589 7.541", "Ru 1.348 3.941 7.541", "Ru 1.352 0.786 9.650", "Ru 2.725 3.167 9.677", "Ru 4.092 0.789 9.690", "Ru 5.434 3.138 9.677", "Ru 6.818 0.811 9.689", "Ru 0.009 7.857 9.708", "Ru 1.374 5.508 9.677", "Ru 2.719 -1.592 9.702", "Ru 4.060 5.504 9.694", "Ta 5.500 -1.599 9.778", "Ru 6.833 -3.942 9.679", "Ru 0.039 3.134 9.696", "Ta 2.728 1.575 11.878", "Ru 4.111 3.955 11.829", "Ru 5.491 1.584 11.840", "Ru 6.799 3.936 11.823", "Ru 0.003 6.277 11.813", "Ru 1.377 -0.811 11.812", "Ru 2.724 6.294 11.852", "Ru 4.067 -0.821 11.875", "Ru 5.449 -3.183 11.876", "Ru 6.844 -0.776 11.880", "Ru -0.030 1.587 11.834", "Ru 1.336 3.953 11.836"]}, "run_times": ["r²SCAN relaxation of the perfect crystal, in the DFT code (2 atoms): 19 s on 8 vCPUs (AMD EPYC).", "r²SCAN relaxation and single point of the perfect alloy, in the DFT code, 3 runs (72 atoms): 743 to 945 s each on 16 vCPUs (AMD EPYC).", "r²SCAN relaxation and single point of the alloy, slipped on one plane, in the DFT code, 18 runs (72 atoms): 599 to 947 s each on 16 vCPUs (AMD EPYC).", "PBEsol search for the perfect crystal's volume, in the DFT code (2 atoms): 7 s on 8 vCPUs (AMD EPYC).", "PBEsol single points on r²SCAN's structures, in the DFT code, 7 runs (72 atoms): 202 to 280 s each on 16 vCPUs (AMD EPYC).", "RPBE search for the perfect crystal's volume, in the DFT code (2 atoms): 9 s on 8 vCPUs (AMD EPYC).", "RPBE single points on r²SCAN's structures, in the DFT code, 7 runs (72 atoms): 207 to 239 s each on 16 vCPUs (AMD EPYC)."]}